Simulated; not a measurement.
{"property": "how strain changes a hop's barrier", "host": "zinc-blende ZnTe", "formula": "ZnTe", "defect": "an interstitial Na", "symbol": "Na_i", "method": "Plane-wave PAW DFT, in a supercell of 256 sites with one k-point away from Γ, Gaussian smearing of 0.01 eV and no symmetry, at 0 K and without vibrations, dispersion or spin–orbit coupling. The starts are the lowest form and the highest saddle of the lowest path for long-range travel that a search with elastic bands had found in r²SCAN, without strain and with an older build. r²SCAN relaxed the atoms to 0.005 eV/Å without strain, and to 0.01 at each strain of the series. The saddle, to twice those forces, came from a minimum-mode search that tested its curvature and order once but not its ends, and was mostly followed by relaxations across that mode and our own Newton steps along it. HSE06 and PBEsol each moved the atoms again, without strain. Each method has its own lattice and elastic constants, and its cutoff's middle is 450 eV in r²SCAN, 390 eV in HSE06 and 390 eV in PBEsol. Each relaxed cell was searched for lower electronic states. A strained one starts from the unstrained structure and magnetic order, so another form may come lower under strain. Dipoles come from the stress less the perfect supercell's, averaged over the defect's own symmetry. Charged formation energies have Kumagai and Oba's correction, with r²SCAN's static permittivity and its slope in the strain. Their dipoles take the band edge's own slope, in place of the program's estimated offset. A barrier is a plain difference of energies.", "known_error": "This kind missed its check against measurements. The main methods missed five measured migration volumes, all small, by 93% of their mean size on average. Only one was in a host with a gap, germanium, where r²SCAN has the right sign but over twice the size. No saddle's anisotropy was checked. A migration volume can depend on the supercell's size, mostly in oxides and Ge. In r²SCAN a larger supercell changed 13 of 77 migration volumes by over 10% and 0.5 Å³, with a median of 19% among those. Ten of them were among the 32 in oxides, and two among the five in Ge.", "definitions": "Strain and stress are positive in tension. The conventional cell's a lies along x and its b in the plane of x and y, and tensors are listed as xx, yy, zz, yz, xz and xy. The elastic dipole is minus the formation energy's slope in the strain, with the atoms' chemical potentials fixed. The relaxation volume is that energy's slope in the pressure, where 1 Å³ is 6.24 meV/GPa. It's the crystal's change of volume at a fixed number of sites. An atom's listed neighbours are only its nearest, and may leave out bonds that are over about a tenth longer. A charged defect's values depend on where its electrons go, and have the Fermi level tied to the valence band's top unless they name the conduction band. Where a strain splits either edge, dipoles and slopes take its mean. The barrier is the saddle's energy over the lowest form's, which needn't lie beside it, and leaves out the defect's formation. The migration dipole is the saddle's less the mean over the lowest form's orientations, and a positive migration volume means that pressure raises the barrier. Under biaxial strain the crystal is a film on the named plane with a free face, and under uniaxial stress a bar along the named direction with free sides, both by linear elasticity. Slopes are for the printed orientation under each equivalent plane or direction. The series takes at each sign the one that lowers the energy most, as if the defect could turn, and does so for the form and the saddle separately, so it gives the easiest copy of this hop, which needn't be enough for long-range travel. The barrier's slopes hold only while a strain splits the lowest form's orientations by less than kT.", "notes": ["This charge needn't be the stable one at a given Fermi level."], "host_crystal": {"space_group": "F-43m", "a_b_c_Å": {"r²SCAN": [6.114, 6.114, 6.114], "HSE06": [6.146, 6.146, 6.146], "PBEsol": [6.066, 6.066, 6.066]}, "volume_per_atom_Å3": {"r²SCAN": 28.57, "HSE06": 29.02, "PBEsol": 27.9}, "bulk_modulus_GPa": {"r²SCAN": 50, "HSE06": 48, "PBEsol": 50}, "elastic_constants_in_r²SCAN_GPa": {"C11": 72, "C12": 39, "C44": 34}, "band_gap_eV": {"r²SCAN": 1.8, "HSE06": 2.16, "PBEsol": 1.24}, "gap_under_pressure_meV_per_GPa": {"r²SCAN": 101.0, "HSE06": 109.3, "PBEsol": 94.1}}, "lowest_form": {"charge": 1, "net_spin_μB": 0, "structure_in_r²SCAN": {"point_group_within_0.04_Å": "-43m", "in_words": "One Na lies between the sites, with 4 Zn at 2.83 Å and 6 Te at 3.08 Å.", "nearest_atoms_Å": ["Na 0.00 0.00 0.00", "Zn 1.64 -1.64 1.64", "Zn -1.63 1.64 1.64", "Zn -1.64 -1.64 -1.63", "Zn 1.64 1.63 -1.63", "Te -3.08 0.00 0.00", "Te 0.00 -3.08 0.00", "Te 3.08 0.00 0.00", "Te 0.00 3.08 0.00", "Te 0.00 0.00 3.08", "Te 0.00 0.00 -3.08"]}, "Bader_charges_and_volumes_in_r²SCAN": "Na +0.82 e and 8.2 Å³; the perfect host's Te -0.61 e and 40.1 Å³; the perfect host's Zn +0.61 e and 17.0 Å³", "elastic_dipole_eV": {"r²SCAN": [6.1, 6.1, 6.1, 0.0, 0.0, 0.0], "HSE06": [5.8, 5.8, 5.8, 0.0, 0.0, 0.0], "PBEsol": [6.2, 6.2, 6.2, 0.0, 0.0, 0.0]}, "relaxation_volume_Å3": {"r²SCAN": 19.7, "HSE06": 19.4, "PBEsol": 19.7}, "relaxation_volume_with_the_Fermi_level_at_the_conduction_band_Å3": {"r²SCAN": 35.8, "HSE06": 36.9, "PBEsol": 34.8}}, "saddle": {"charge": 1, "net_spin_μB": 0, "structure_in_r²SCAN": {"point_group_within_0.04_Å": "3m", "in_words": "One Na lies between the sites, with 3 Te at 2.73 Å and 3 Zn at 2.79 Å.", "nearest_atoms_Å": ["Na 0.00 0.00 0.00", "Te -2.37 -0.95 0.95", "Te 0.95 2.37 0.95", "Te 0.95 -0.95 -2.37", "Zn -0.77 0.77 2.57", "Zn -0.77 -2.57 -0.77", "Zn 2.57 0.77 -0.77"]}, "Bader_charges_and_volumes_in_r²SCAN": "Na +0.80 e and 8.6 Å³", "elastic_dipole_eV": {"r²SCAN": [8.4, 8.4, 8.4, 2.0, -2.0, 2.0], "HSE06": [8.0, 8.0, 8.0, 1.9, -1.9, 1.9], "PBEsol": [8.2, 8.2, 8.2, 1.9, -1.9, 1.9]}, "relaxation_volume_Å3": {"r²SCAN": 27.0, "HSE06": 27.0, "PBEsol": 26.2}, "relaxation_volume_with_the_Fermi_level_at_the_conduction_band_Å3": {"r²SCAN": 43.1, "HSE06": 44.5, "PBEsol": 41.2}}, "hop": {"largest_moves_between_its_ends": "Na by (-1.5, 1.5, -1.5) Å", "barrier_eV": {"r²SCAN": 0.91, "HSE06": 0.86, "PBEsol": 0.88}, "migration_dipole_eV": {"r²SCAN": [2.3, 2.3, 2.3, 2.0, -2.0, 2.0], "HSE06": [2.2, 2.2, 2.2, 1.9, -1.9, 1.9], "PBEsol": [2.0, 2.0, 2.0, 1.9, -1.9, 1.9]}, "migration_volume_Å3": {"r²SCAN": 7.3, "HSE06": 7.6, "PBEsol": 6.5}, "slopes_of_the_barrier": {"meV_per_%_of_biaxial_strain": {"(0 0 1), (0 1 0), (1 0 0)": {"r²SCAN": -21, "HSE06": -21, "PBEsol": -18}}, "meV_per_%_of_strain_under_uniaxial_stress": {"[1 1 0], [1 0 -1], [0 1 1]": {"r²SCAN": -30, "HSE06": -29, "PBEsol": -28}, "[1 -1 0], [0 1 -1], [1 0 1]": {"r²SCAN": 9, "HSE06": 9, "PBEsol": 10}}}, "classical_rates_with_an_assumed_prefactor_of_1e13_per_s": {"at_400_°C": {"log10_of_hops_per_s": {"r²SCAN": 6.2, "HSE06": 6.5, "PBEsol": 6.4}, "factor_at_1_GPa_of_pressure": {"r²SCAN": 0.46, "HSE06": 0.44, "PBEsol": 0.5}, "range_of_the_methods_in_decades": 0.3}}}, "series_in_r²SCAN": {"hydrostatic_pressure": {"volume_change_%": [-1.5, 0.0, 1.5], "pressure_GPa": [0.77, 0.0, -0.72], "lowest_form": {"mean_distance_from_Na_to_its_4_nearest_Zn_Å": [2.817, 2.832, 2.846]}, "saddle": {"mean_distance_from_Na_to_its_3_nearest_Te_Å": [2.718, 2.728, 2.738]}, "barrier_eV": [0.941, 0.907, 0.873]}, "biaxial_strain_on_(0 0 1)_unless_another_is_named": {"strain_%": [-2.0, -1.0, 0.0, 1.0, 2.0], "stress_GPa": [-1.47, -0.71, 0.0, 0.66, 1.27], "volume_change_per_unit_strain": 0.91, "lowest_form": {"mean_distance_from_Na_to_its_4_nearest_Zn_Å": [2.815, 2.823, 2.832, 2.84, 2.849]}, "saddle": {"mean_distance_from_Na_to_its_3_nearest_Te_Å": [2.716, 2.722, 2.728, 2.735, 2.741]}, "barrier_eV": [0.942, 0.926, 0.907, 0.885, 0.86]}, "uniaxial_stress_along_[1 1 0]_unless_another_is_named": {"strain_%": [-1.0, 0.0, 1.0], "stress_GPa": [-0.69, 0.0, 0.66], "volume_change_per_unit_strain": 0.45, "lowest_form": {"mean_distance_from_Na_to_its_4_nearest_Zn_Å": [2.827, 2.832, 2.836]}, "saddle": {"direction": ["[1 -1 0]", null, "[1 1 0]"], "mean_distance_from_Na_to_its_3_nearest_Te_Å": [2.728, 2.728, 2.734]}, "barrier_eV": [0.897, 0.907, 0.877]}}, "run_times": ["r²SCAN relaxation and search for lower states of the perfect supercell, in the DFT code (256 atoms): 494 s on 32 vCPUs (AMD EPYC).", "r²SCAN relaxation and search for lower states, in the DFT code (257 atoms): 744 s on 32 vCPUs (AMD EPYC 9755).", "r²SCAN relaxations and searches for lower states under strain of the perfect supercell, in the DFT code, 4 runs (256 atoms): 1,006 to 2,135 s each on 32 vCPUs (AMD EPYC 9755).", "r²SCAN relaxations and searches for lower states under strain, in the DFT code (257 atoms): 4,727 s on 32 vCPUs (AMD EPYC 9755).", "r²SCAN saddle search and search for lower states, in the DFT code (257 atoms): 2,368 s on 32 vCPUs (AMD EPYC 9755).", "r²SCAN saddle searches and searches for lower states under strain, in the DFT code (257 atoms): 4,551 s on 32 vCPUs (AMD EPYC 9755).", "HSE06 relaxation and search for lower states of the perfect supercell, in the DFT code (256 atoms): 110 s on one H100.", "HSE06 relaxation and search for lower states, in the DFT code (257 atoms): 114 s on one H100.", "HSE06 saddle search and search for lower states, in the DFT code (257 atoms): 119 s on one H100.", "PBEsol relaxation and search for lower states of the perfect supercell, in the DFT code (256 atoms): 418 s on 32 vCPUs (AMD EPYC 9755).", "PBEsol relaxation and search for lower states, in the DFT code (257 atoms): 385 s on 32 vCPUs (Intel Xeon 6975P-C).", "PBEsol saddle search and search for lower states, in the DFT code (257 atoms): 355 s on 32 vCPUs (Intel Xeon 6975P-C)."]}